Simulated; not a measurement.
{"material": "amorphous SiO₂/largely crystalline HfO₂ with an oxide layer of 75% Ce and 25% Nb", "family": "dipole layers between amorphous silica and largely crystalline hafnia", "design": {"dopant": "Nb", "codopant": "Ce", "share": 75}, "added_cations_1e14_per_cm2": {"Ce": 5.44, "Nb": 1.81}, "method": "Learned potentials made this structure. NEP89 quenched the two films, and PET-MAD relaxed them, and then, with every mass set to 25 u, melted the middle of the stack at 5000 K, held it at 3200 K for 4.5 ps, cooled it to 1400 K in 9 ps and then to 100 K, and relaxed it. r²SCAN at 500 eV (PAW, Γ point, dipole correction) then relaxed it for up to 12 steps, towards 0.12 eV/Å. Atoms tagged 0 stayed where the potentials put them, and those tagged 2 moved as one body. The undoped stacks' and crystalline oxides' values were calculated beforehand in the DFT code, with the same PAW files. A threshold shift is the vacuum step of a blank, which is the same stack with a layer of HfO₂, less this stack's.", "check_against_measurements": "This method missed its check: for six elements, differences between mean shifts were 0.32 V off, where 0.25 was allowed and predicting no change gives 0.44. That supports a large change's direction, and not its size. The other quantities are unchecked. No measured shift was compared for Ce. No measured shift was compared for Nb.", "limits": "There is no silicon channel, gate metal or fixed charge, and the layer was put at the interface by hand. The potentials have no explicit long-range electrostatics. PET-MAD's energies favour large dipoles more than r²SCAN's do, so it probably exaggerates differences between layers. The slab's free faces can set its gap. The melt's height is fixed by an assumed volume for each oxide, which the added thickness mostly repeats.", "note": "This is one small glass. Its step scatters from glass to glass by 0.6 to 1.2 V, depending on the layer, so only the mean of many is a prediction. A state's shares are as the DFT code divides it among the atoms, and another division would give other shares.", "zero_of_the_shifts": "The blank only adds HfO₂ to HfO₂, which should shift nothing, yet its vacuum step lies 0.26 ± 0.05 V from that of the stack with no layer, for an unknown cause. So the zero of these shifts is unsure by about that much, and those from the blank were mostly more negative than the measured ones.", "threshold_shift_of_all_cells_V": {"mean": -0.548, "standard_error": 0.058, "cells": 121, "mean_from_the_stack_with_no_layer": -0.285}, "r2SCAN": {"vacuum_step_hafnia_less_silica_eV": -0.811, "slab_gap_eV": 1.006, "highest_filled_state_shares": {"O": 0.96, "Si": 0.0, "Hf": 0.04, "Nb": 0.0, "Ce": 0.0}, "lowest_empty_state_shares": {"O": 0.03, "Si": 0.0, "Hf": 0.0, "Nb": 0.0, "Ce": 0.96}, "threshold_shift_V": -1.133, "largest_force_left_eV_per_angstrom": 0.087, "dopants": {"Ce": {"effective_coordination_number": 5.35, "oxygen_bond_angstrom": 2.238, "share_of_its_oxygens_on_Si": 0.5, "share_of_its_oxygens_on_Hf": 0.5}, "Nb": {"effective_coordination_number": 5.02, "oxygen_bond_angstrom": 1.936, "share_of_its_oxygens_on_Si": 0.3, "share_of_its_oxygens_on_Hf": 0.4}}, "Si_O_Si_bridges": 37, "oxygens_on_one_Si": 22, "O_O_bonds": 0}, "structure_from_the_learned_potentials": {"cell_angstrom": [10.5, 10.5, 30.0], "elements": "O O O O O Si Si O Si Si Si Si O O O O O O Si O O O Si O Si Si O Si Si O O O O O O Si O O O O Si O O O O Si Si Si O O O Si Si Si O O O O O O O Si O O O Si O O Si Si O O Hf Hf O Hf Hf O Hf O O O O O Hf O O O O Hf O O Hf Hf Hf Hf Hf O Hf O O Hf Hf O O O O O O O O Hf O O Hf O Hf O O O O O Hf O O Hf O O O O O Hf O O O O Hf O Hf O O O Hf O O Nb Nb O O O Ce Ce O O Ce O O O O Ce Ce Ce O O O O O O O", "tags": "1110001010101101001111000100110001011100111010110101001111011100011100002121211222111211111221211111222121112222222222212111111221222111211212221111111111111111111111111", "positions_angstrom": [[6.304, 10.256, 10.857], [10.225, 8.196, 9.202], [7.819, 9.155, 12.687], [3.056, 2.138, 5.516], [9.836, 2.84, 7.809], [6.588, 8.017, 8.766], [8.051, 1.085, 15.788], [6.633, 6.939, 7.562], [2.985, 8.232, 9.634], [5.746, 5.693, 7.074], [4.661, 3.675, 11.462], [9.728, 3.36, 6.255], [9.047, 10.059, 10.668], [3.895, 6.061, 14.579], [7.892, 8.933, 8.611], [9.417, 5.998, 13.687], [4.562, 0.267, 6.684], [6.863, 2.815, 7.749], [6.141, 6.389, 11.474], [9.161, 3.736, 12.445], [5.419, 2.992, 10.148], [6.47, 7.285, 10.187], [1.737, 2.535, 6.35], [1.404, 1.349, 7.426], [3.181, 6.99, 6.929], [0.312, 6.817, 9.876], [0.522, 5.616, 8.758], [4.098, 9.515, 7.55], [7.777, 10.344, 11.626], [7.384, 10.227, 15.205], [2.936, 9.624, 8.702], [5.341, 8.984, 8.439], [10.031, 4.957, 6.38], [8.654, 2.034, 14.593], [1.696, 6.51, 6.528], [9.09, 2.196, 13.03], [4.018, 8.571, 10.888], [2.521, 0.924, 13.989], [3.284, 7.019, 8.564], [5.412, 4.876, 8.435], [4.351, 5.953, 18.035], [0.647, 1.631, 9.884], [3.725, 0.625, 11.151], [1.871, 3.975, 7.118], [4.171, 0.927, 16.544], [6.883, 3.196, 6.154], [0.563, 8.879, 16.874], [9.08, 5.349, 12.262], [3.531, 8.483, 6.427], [1.749, 7.486, 10.473], [0.426, 2.668, 5.394], [1.821, 9.984, 14.315], [5.512, 3.273, 8.549], [0.095, 1.511, 8.382], [9.97, 6.1, 11.078], [5.007, 9.805, 13.083], [9.125, 0.818, 16.96], [7.481, 5.592, 11.937], [6.562, 4.777, 6.025], [2.513, 3.54, 14.899], [5.157, 3.76, 15.61], [9.242, 9.52, 9.181], [9.449, 0.382, 8.284], [4.343, 6.039, 6.349], [8.344, 2.953, 5.547], [4.814, 10.012, 11.482], [0.073, 1.612, 12.826], [5.678, 7.201, 12.816], [0.892, 5.282, 7.22], [4.426, 1.811, 6.307], [4.299, 2.592, 7.73], [5.72, 2.302, 5.459], [7.467, 1.871, 24.176], [9.13, 0.301, 18.881], [2.214, 0.727, 24.595], [0.452, 8.311, 20.379], [3.966, 1.878, 24.175], [7.175, 6.703, 19.448], [6.651, 3.784, 17.181], [2.211, 5.981, 24.603], [0.464, 3.131, 22.597], [9.214, 8.421, 24.545], [3.078, 3.348, 11.487], [8.536, 6.001, 17.39], [4.092, 3.267, 20.375], [5.719, 0.727, 24.599], [5.127, 3.013, 18.352], [2.298, 7.244, 20.267], [2.102, 4.52, 20.959], [7.369, 2.826, 20.492], [6.804, 1.888, 16.502], [0.462, 5.656, 22.788], [3.962, 7.131, 24.173], [0.645, 2.953, 20.489], [9.215, 9.789, 23.066], [6.527, 8.804, 14.127], [7.625, 8.284, 20.545], [5.883, 4.176, 21.001], [9.025, 5.609, 19.418], [9.287, 7.078, 20.876], [9.212, 5.979, 24.606], [0.463, 1.874, 24.176], [5.716, 9.792, 23.07], [2.376, 2.21, 19.945], [5.714, 5.983, 24.602], [2.083, 9.603, 20.983], [9.571, 1.788, 20.151], [0.218, 6.792, 18.947], [7.467, 0.406, 22.778], [5.714, 3.169, 24.55], [9.215, 3.166, 24.558], [2.213, 9.795, 23.067], [2.211, 8.422, 24.539], [0.463, 8.382, 22.586], [7.465, 7.128, 24.175], [0.463, 0.409, 22.78], [9.214, 4.538, 23.084], [7.474, 3.129, 22.597], [5.71, 8.423, 24.545], [4.456, 7.522, 18.505], [3.965, 8.383, 22.587], [8.124, 9.027, 18.722], [1.838, 5.596, 19.182], [7.519, 7.205, 15.081], [0.317, 4.271, 19.001], [5.385, 0.971, 18.521], [5.286, 3.341, 12.948], [7.469, 8.378, 22.589], [3.963, 5.655, 22.79], [3.828, 10.149, 18.976], [3.968, 0.409, 22.783], [5.714, 4.543, 23.081], [2.216, 3.168, 24.55], [5.742, 9.148, 20.887], [9.081, 4.255, 20.994], [7.698, 4.605, 15.48], [0.462, 7.13, 24.172], [5.306, 8.143, 15.722], [3.793, 8.696, 20.356], [9.213, 0.722, 24.596], [9.306, 9.648, 20.865], [7.466, 5.655, 22.789], [2.211, 4.542, 23.079], [3.966, 3.131, 22.593], [3.95, 5.126, 19.359], [2.243, 5.25, 15.269], [9.234, 6.188, 15.626], [7.312, 1.145, 19.192], [9.886, 7.956, 16.206], [7.966, 1.347, 12.201], [1.826, 1.544, 11.654], [6.926, 7.844, 17.357], [4.919, 5.325, 11.286], [5.337, 1.69, 20.496], [3.803, 9.2, 16.872], [7.785, 3.904, 18.828], [2.99, 8.876, 14.712], [0.916, 10.016, 15.689], [5.69, 5.677, 17.189], [5.985, 5.328, 14.413], [2.934, 7.55, 12.984], [4.313, 2.01, 14.762], [0.254, 9.506, 18.399], [1.596, 6.164, 13.691], [5.936, 9.7, 17.628], [1.949, 8.093, 17.118], [2.924, 5.599, 17.233], [0.407, 5.344, 15.944], [1.438, 9.329, 12.877]]}, "structure_after_r2SCAN": {"cell_angstrom": [10.5, 10.5, 30.0], "elements": "O O O O O Si Si O Si Si Si Si O O O O O O Si O O O Si O Si Si O Si Si O O O O O O Si O O O O Si O O O O Si Si Si O O O Si Si Si O O O O O O O Si O O O Si O O Si Si O O Hf Hf O Hf Hf O Hf O O O O O Hf O O O O Hf O O Hf Hf Hf Hf Hf O Hf O O Hf Hf O O O O O O O O Hf O O Hf O Hf O O O O O Hf O O Hf O O O O O Hf O O O O Hf O Hf O O O Hf O O Nb Nb O O O Ce Ce O O Ce O O O O Ce Ce Ce O O O O O O O", "tags": "1110001010101101001111000100110001011100111010110101001111011100011100002121211222111211111221211111222121112222222222212111111221222111211212221111111111111111111111111", "positions_angstrom": [[6.337, 10.27, 10.801], [10.249, 8.198, 9.133], [7.844, 9.21, 12.653], [3.056, 2.138, 5.516], [9.836, 2.84, 7.809], [6.588, 8.017, 8.766], [8.032, 1.226, 15.698], [6.633, 6.939, 7.562], [2.978, 8.234, 9.62], [5.746, 5.693, 7.074], [4.688, 3.719, 11.454], [9.728, 3.36, 6.255], [9.089, 10.038, 10.645], [3.893, 6.234, 14.541], [7.892, 8.933, 8.611], [9.41, 6.016, 13.638], [4.562, 0.267, 6.684], [6.863, 2.815, 7.749], [6.154, 6.404, 11.456], [9.215, 3.762, 12.315], [5.431, 3.008, 10.153], [6.486, 7.301, 10.185], [1.737, 2.535, 6.35], [1.404, 1.349, 7.426], [3.181, 6.99, 6.929], [0.318, 6.837, 9.85], [0.522, 5.616, 8.758], [4.098, 9.515, 7.55], [7.811, 10.374, 11.568], [7.316, 10.4, 15.096], [2.936, 9.624, 8.702], [5.341, 8.984, 8.439], [10.031, 4.957, 6.38], [8.639, 2.158, 14.494], [1.696, 6.51, 6.528], [9.102, 2.242, 12.938], [4.034, 8.59, 10.845], [2.507, 1.098, 13.946], [3.284, 7.019, 8.564], [5.412, 4.876, 8.435], [4.359, 6.106, 17.95], [0.63, 1.664, 9.879], [3.774, 0.674, 11.079], [1.871, 3.975, 7.118], [4.172, 1.08, 16.473], [6.883, 3.196, 6.154], [0.527, 9.015, 16.773], [9.082, 5.373, 12.212], [3.531, 8.483, 6.427], [1.742, 7.512, 10.46], [0.426, 2.668, 5.394], [1.793, 10.164, 14.251], [5.512, 3.273, 8.549], [0.095, 1.511, 8.382], [9.944, 6.147, 11.035], [4.967, 9.776, 12.996], [9.101, 0.921, 16.857], [7.474, 5.587, 11.918], [6.562, 4.777, 6.025], [2.496, 3.72, 14.801], [5.122, 3.911, 15.583], [9.255, 9.51, 9.152], [9.449, 0.382, 8.284], [4.343, 6.039, 6.349], [8.344, 2.953, 5.547], [4.835, 10.041, 11.398], [0.071, 1.617, 12.784], [5.707, 7.247, 12.777], [0.892, 5.282, 7.22], [4.426, 1.811, 6.307], [4.299, 2.592, 7.73], [5.72, 2.302, 5.459], [7.491, 2.039, 24.096], [9.135, 0.45, 18.799], [2.238, 0.896, 24.515], [0.47, 8.465, 20.318], [3.99, 2.046, 24.096], [7.176, 6.862, 19.365], [6.655, 3.916, 17.164], [2.235, 6.149, 24.523], [0.488, 3.299, 22.517], [9.238, 8.589, 24.465], [3.112, 3.385, 11.521], [8.542, 6.103, 17.32], [4.093, 3.432, 20.317], [5.743, 0.896, 24.519], [5.144, 3.14, 18.293], [2.322, 7.398, 20.172], [2.119, 4.691, 20.874], [7.37, 2.972, 20.44], [6.814, 2.064, 16.405], [0.485, 5.825, 22.709], [3.986, 7.299, 24.093], [0.665, 3.113, 20.411], [9.238, 9.957, 22.986], [6.536, 8.905, 14.081], [7.646, 8.433, 20.478], [5.902, 4.335, 20.912], [9.048, 5.753, 19.362], [9.293, 7.226, 20.807], [9.236, 6.147, 24.526], [0.487, 2.042, 24.096], [5.739, 9.96, 22.99], [2.398, 2.376, 19.865], [5.738, 6.152, 24.522], [2.1, 9.755, 20.895], [9.624, 1.929, 20.041], [0.231, 6.949, 18.887], [7.49, 0.574, 22.698], [5.737, 3.338, 24.47], [9.239, 3.334, 24.478], [2.237, 9.963, 22.987], [2.235, 8.59, 24.459], [0.487, 8.551, 22.506], [7.488, 7.296, 24.095], [0.487, 0.578, 22.7], [9.238, 4.706, 23.004], [7.497, 3.297, 22.517], [5.734, 8.592, 24.465], [4.474, 7.672, 18.414], [3.989, 8.551, 22.507], [8.117, 9.178, 18.64], [1.842, 5.75, 19.097], [7.521, 7.32, 15.016], [0.329, 4.429, 18.919], [5.388, 1.098, 18.511], [5.335, 3.414, 12.933], [7.493, 8.546, 22.509], [3.987, 5.824, 22.71], [3.822, 10.283, 18.908], [3.991, 0.577, 22.703], [5.738, 4.712, 23.001], [2.24, 3.337, 24.47], [5.765, 9.31, 20.78], [9.114, 4.4, 20.916], [7.693, 4.734, 15.418], [0.486, 7.298, 24.092], [5.304, 8.278, 15.645], [3.802, 8.838, 20.306], [9.237, 0.891, 24.516], [9.321, 9.803, 20.768], [7.49, 5.823, 22.709], [2.235, 4.71, 22.999], [3.99, 3.299, 22.514], [3.964, 5.27, 19.261], [2.214, 5.418, 15.216], [9.224, 6.303, 15.568], [7.325, 1.29, 19.13], [9.842, 8.089, 16.125], [7.982, 1.396, 12.099], [1.853, 1.584, 11.617], [6.918, 7.979, 17.323], [4.922, 5.364, 11.26], [5.343, 1.844, 20.448], [3.793, 9.347, 16.824], [7.797, 4.05, 18.778], [2.983, 9.103, 14.682], [0.838, 10.158, 15.576], [5.701, 5.811, 17.114], [5.982, 5.458, 14.399], [3.031, 7.74, 13.004], [4.299, 2.178, 14.728], [0.247, 9.646, 18.288], [1.602, 6.394, 13.659], [5.936, 9.861, 17.555], [1.918, 8.224, 16.972], [2.936, 5.77, 17.141], [0.41, 5.48, 15.908], [1.506, 9.507, 12.789]]}, "run_times": ["melt and quench of 2 cells with the learned potential PET-MAD, 64 runs (169 atoms): 2,095 to 5,695 s each on 4 vCPUs (AMD EPYC, Intel Xeon).", "r²SCAN relaxation, 127 runs (169 atoms): 546 to 6,864 s each on 16 vCPUs (AMD EPYC, Intel Xeon).", "HSE06 single point, 4 runs (169 atoms): 672 to 1,962 s each on 16 vCPUs (AMD EPYC, Intel Xeon).", "r²SCAN relaxation, with no result as it passed its time limit: 21,604 s on 16 vCPUs (Intel Xeon)."]}